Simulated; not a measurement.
{"formula": "CrCoAs", "space_group": "P-62m", "property": "optical response and colour of a metal", "method": {"name": "r²SCAN", "program": "dft", "known_error": "In our tests on 21 metals, its reflectance near 633 nm missed the measured one by 4 percentage points in the median, but by 19 to 28 in copper, TiN and AuAl₂, and in an earlier test by 38 in VN."}, "notes": ["The spectrum is that of independent particles, without local fields or spin–orbit coupling. The free electrons' damping isn't calculated, but taken as 0.1 eV. The transitions between bands are smeared by 0.1 eV, and their lifetimes, which would smooth peaks and dips, are left out.", "A reflectance is a flat surface's at normal incidence, and the colour is that of its mirror reflection in daylight. They and ε are means over polarisations. The film is free-standing and has that mean ε, and the sunlight is AM1.5G. The sphere is far smaller than the wavelength, and a value for a range is a mean over photon energy. The dip is the lowest clear local minimum from 390 to 750 nm, and its place is only rough.", "These are the figures of the magnetic order that is given, and can change much with that order. The plasma energy and colour can be far off if the moments are false.", "The lowest plasmon is taken as the first energy at which ε₁ rises through zero with an ε₂ under 2, or under 5 if that zero is sharp. The strongest peak of energy loss can lie far higher. Over 8 eV ε₁ often grazes zero, so the plasmon can be many eV wide, and another zero could have counted. Its energy hasn't been tested against measurement.", "The remaining notes are on the crystal's structure and ground state.", "r²SCAN puts the magnetic metals Cr, Fe and Co too low in energy beside many of their compounds, so one that has been made can seem unstable, most of all where that element is among its competing phases.", "r²SCAN can give a metal moments that are too large, or that the real one lacks, and can choose the wrong order.", "r²SCAN's large moments on Cr made several metals' volumes over 5% too large in our tests."], "caution": "The crystal's structure or ground state is in some doubt; see the notes after the results.", "structure": {"cell": {"a": 6.285, "c": 3.498}, "sites": [["Cr", "3f", 0.402, 0, 0], ["Co", "3g", 0.751, 0, 0.5], ["As", "1a", 0, 0, 0], ["As", "2d", "1/3", "2/3", 0.5]], "relaxed_in": "r²SCAN", "starting_structure": "a calculated one from the Materials Project"}, "values": {"unscreened_plasma_energy_of_free_electrons_eV": 2.46, "least_unscreened_plasma_energy_over_polarisations_eV": 2.15, "polarisation_of_plasmon_and_onset": "along c", "lowest_plasmon_eV": 20.89, "interband_onset_eV": null, "reflectance_percent": {"450 nm": 51, "550 nm": 49, "633 nm": 49, "650 nm": 48}, "permittivity_at_633_nm": {"ε1": 12, "ε2": 21}, "dip_in_reflectance": {"wavelength_nm": 690, "reflectance_percent": 46}, "interband_ε2": {"0.5 eV": 19, "0.75 eV": 21, "1 eV": 29, "1.25 eV": 27, "1.5 eV": 21, "2 eV": 22, "3 eV": 14, "5 eV": 8.1}, "colour_CIELAB": {"L*": 76, "a*": 2, "b*": -1, "C*": 2}, "sunlight_absorbed_by_an_opaque_piece_percent": 49, "daylight_through_a_10_nm_film_percent": 22, "width_of_hyperbolic_range_eV": 0.0, "absorption_of_a_small_sphere_in_water_um2_per_um3": {"400 to 700 nm": 12, "700 to 1350 nm": 4.7}, "mean_interband_ε2_from_800_to_2500_nm": 24}, "ground_state": {"method": "r²SCAN", "program": "dft", "energy_above_hull_meV_per_atom": 47, "magnetic_order": "ferromagnetic"}, "notes_on_the_results": {"notes": ["The free electrons' plasma energy is 2.46 eV (2.2 across c and 3.0 along c). The plasmon is given for light polarised along c, where the crystal conducts best. That polarisation's ε₁ first rises through zero at 0.50 eV, but with an ε₂ of 32 that is too damped to count as a plasmon. The lowest zero that is sharp, or has little loss, is the plasmon at 20.89 eV.", "Up to 8 eV, the mean ε₂ of the transitions between bands has local peaks of 29 at 1.0 eV, 22 at 2.1 eV and 10 at 5.6 eV. For light polarised along c, the ε₂ of the transitions between bands is already over 1 at 0.3 eV, the lowest energy that is looked at, so no onset is given. A clear window, in which it stays under 1 just above the plasmon, is looked for only where the plasmon lies under 5 eV.", "Between 0.5 and 5 eV, a small sphere of it in water absorbs with its most prominent peak at 3.48 eV, where its cross-section for each volume is 37 μm² per μm³ and ε is −0.47 + 8.5i for the polarisation that absorbs most. The sphere's plasmon needs ε₁ near −3.5 and a small ε₂.", "From 6.51 eV to 7.29 eV, ε₁ is negative for one polarisation and positive for another, and that is the widest of several such stretches. But to count as hyperbolic it has to be larger in size than ε₂ in both, and no such range is 0.05 eV wide. Within that stretch it comes nearest at 7.00 eV, where ε is 0.56 + 6.7i across c and −1.4 + 6.9i along c.", "The remaining notes are on the crystal's structure and ground state.", "Another structure of this formula, one built by analogy with a form of MnCoAs, in space group Pnma, lies 12 meV per atom below the crystal."]}, "run_times": {"this_property": ["r²SCAN single point with independent-particle optics (9 atoms, 1,024 k-points, 145 bands, k·p interpolation between the k-points, spin-polarised): 6.2 min on 4 vCPUs (Intel Xeon)."]}}